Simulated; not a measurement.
{"formula": "ScNbO4", "space_group": "C2/c", "property": "infrared spectrum", "method": {"name": "r²SCAN, from the harmonic vibrations at Γ and the Born charges", "program": "dft", "known_error": "In our tests of r²SCAN on 200 measured infrared and Raman lines of 41 crystals, half of the frequencies were within 1.6% and nine in ten within 7%, soft ones worst, but no intensity was compared with a measurement."}, "notes": ["By symmetry, the optical modes are 8Ag + 10Bg, seen in Raman spectra alone; and 7Au + 8Bu, seen in infrared spectra alone.", "Only a few kinds of bond are examined in naming a mode's motion, so it may also stretch others.", "The lines are at their harmonic, transverse frequencies. Stability away from Γ wasn't calculated. Intensities are areas, averaged over directions and for a mole of the formula as it's written. A relative one has the largest as 100, and is null where symmetry forbids the line. Brackets give the direction of the field that is absorbed. Only the main shares of the kinetic energy are given.", "The remaining notes are on the crystal's structure and ground state.", "In a wide-gap oxide of Ti, V, Nb, Ta, Mo or W, the gap in r²SCAN is typically 0 to 15% below the measured edge of absorption, by our tests."], "caution": "Some of these results are doubtful; see the notes after them.", "structure": {"cell": {"a": 6.861, "b": 10.555, "c": 4.954, "beta": 132.81}, "sites": [["Sc", "4e", 0, 0.1283, 0.25], ["Nb", "4e", 0, 0.6125, 0.25], ["O", "8f", 0.1824, 0.2865, 0.6753], ["O", "8f", 0.2463, 0.0332, 0.7766]], "relaxed_in": "r²SCAN", "starting_structure": "a calculated one from the Open Quantum Materials Database"}, "values": {"infrared_active_lines": 15, "strongest_line_cm-1": 564, "its_intensity_km_per_mol": 1388, "total_intensity_km_per_mol": 7981, "highest_polar_longitudinal_frequency_cm-1": 851, "lines": [{"frequency_cm-1": 122, "symmetry": "Bu (⊥ b)", "relative_intensity": 20, "raman_active": false, "kinetic_energy": "O 87%", "motion": "bends NbO₄ groups"}, {"frequency_cm-1": 127, "symmetry": "Ag", "relative_intensity": null, "raman_active": true, "kinetic_energy": "Nb 51%, O 30%, Sc 19%"}, {"frequency_cm-1": 143, "symmetry": "Au (∥ b)", "relative_intensity": 0, "raman_active": false, "kinetic_energy": "Sc 37%, Nb 32%, O 31%"}, {"frequency_cm-1": 155, "symmetry": "Bu (⊥ b)", "relative_intensity": 46, "raman_active": false, "kinetic_energy": "O 85%", "motion": "bends NbO₄ groups"}, {"frequency_cm-1": 157, "symmetry": "Bg", "relative_intensity": null, "raman_active": true, "kinetic_energy": "Nb 58%, Sc 34%", "motion": "shifts NbO₄ groups"}, {"frequency_cm-1": 177, "symmetry": "Bg", "relative_intensity": null, "raman_active": true, "kinetic_energy": "Nb 50%, Sc 43%"}, {"frequency_cm-1": 198, "symmetry": "Ag", "relative_intensity": null, "raman_active": true, "kinetic_energy": "O 99%", "motion": "turns NbO₄ groups"}, {"frequency_cm-1": 247, "symmetry": "Au (∥ b)", "relative_intensity": 21, "raman_active": false, "kinetic_energy": "O 80%, Sc 20%"}, {"frequency_cm-1": 251, "symmetry": "Bg", "relative_intensity": null, "raman_active": true, "kinetic_energy": "Sc 63%, O 19%, Nb 18%"}, {"frequency_cm-1": 255, "symmetry": "Bu (⊥ b)", "relative_intensity": 17, "raman_active": false, "kinetic_energy": "Sc 64%, Nb 20%, O 16%", "motion": "stretches Sc–O"}, {"frequency_cm-1": 260, "symmetry": "Ag", "relative_intensity": null, "raman_active": true, "kinetic_energy": "Sc 73%, O 23%", "motion": "stretches Sc–O"}, {"frequency_cm-1": 261, "symmetry": "Bu (⊥ b)", "relative_intensity": 35, "raman_active": false, "kinetic_energy": "Sc 63%, O 19%, Nb 18%", "motion": "stretches Sc–O"}, {"frequency_cm-1": 267, "symmetry": "Bg", "relative_intensity": null, "raman_active": true, "kinetic_energy": "Sc 41%, Nb 31%, O 28%"}, {"frequency_cm-1": 277, "symmetry": "Au (∥ b)", "relative_intensity": 32, "raman_active": false, "kinetic_energy": "O 80%, Sc 20%"}, {"frequency_cm-1": 311, "symmetry": "Ag", "relative_intensity": null, "raman_active": true, "kinetic_energy": "O 82%, Nb 18%", "motion": "bends NbO₄ groups"}, {"frequency_cm-1": 341, "symmetry": "Ag", "relative_intensity": null, "raman_active": true, "kinetic_energy": "O 85%", "motion": "bends NbO₄ groups"}, {"frequency_cm-1": 348, "symmetry": "Bu (⊥ b)", "relative_intensity": 68, "raman_active": false, "kinetic_energy": "O 84%", "motion": "turns NbO₄ groups"}, {"frequency_cm-1": 378, "symmetry": "Bg", "relative_intensity": null, "raman_active": true, "kinetic_energy": "O 85%"}, {"frequency_cm-1": 386, "symmetry": "Bu (⊥ b)", "relative_intensity": 42, "raman_active": false, "kinetic_energy": "O 92%", "motion": "turns NbO₄ groups"}, {"frequency_cm-1": 416, "symmetry": "Bg", "relative_intensity": null, "raman_active": true, "kinetic_energy": "O 80%", "motion": "turns NbO₄ groups"}, {"frequency_cm-1": 424, "symmetry": "Bg", "relative_intensity": null, "raman_active": true, "kinetic_energy": "O 97%", "motion": "bends NbO₄ groups"}, {"frequency_cm-1": 438, "symmetry": "Au (∥ b)", "relative_intensity": 51, "raman_active": false, "kinetic_energy": "O 85%, Nb 15%", "motion": "bends NbO₄ groups"}, {"frequency_cm-1": 447, "symmetry": "Bg", "relative_intensity": null, "raman_active": true, "kinetic_energy": "O 96%", "motion": "stretches Sc–O"}, {"frequency_cm-1": 497, "symmetry": "Ag", "relative_intensity": null, "raman_active": true, "kinetic_energy": "O 98%", "motion": "bends NbO₄ groups"}, {"frequency_cm-1": 564, "symmetry": "Au (∥ b)", "relative_intensity": 4, "raman_active": false, "kinetic_energy": "O 99%", "motion": "bends NbO₄ groups"}, {"frequency_cm-1": 564, "symmetry": "Bu (⊥ b)", "relative_intensity": 100, "raman_active": false, "kinetic_energy": "O 74%, Nb 24%", "motion": "stretches Nb–O antisymmetrically"}, {"frequency_cm-1": 627, "symmetry": "Au (∥ b)", "relative_intensity": 39, "raman_active": false, "kinetic_energy": "O 95%", "motion": "stretches Nb–O antisymmetrically"}, {"frequency_cm-1": 639, "symmetry": "Bu (⊥ b)", "relative_intensity": 96, "raman_active": false, "kinetic_energy": "O 79%, Nb 19%", "motion": "stretches Nb–O antisymmetrically"}, {"frequency_cm-1": 686, "symmetry": "Bg", "relative_intensity": null, "raman_active": true, "kinetic_energy": "O 92%", "motion": "stretches Nb–O antisymmetrically"}, {"frequency_cm-1": 703, "symmetry": "Ag", "relative_intensity": null, "raman_active": true, "kinetic_energy": "O 88%", "motion": "stretches Nb–O antisymmetrically"}, {"frequency_cm-1": 719, "symmetry": "Bg", "relative_intensity": null, "raman_active": true, "kinetic_energy": "O 88%", "motion": "stretches Nb–O antisymmetrically"}, {"frequency_cm-1": 790, "symmetry": "Au (∥ b)", "relative_intensity": 3, "raman_active": false, "kinetic_energy": "O 100%", "motion": "stretches Nb–O symmetrically"}, {"frequency_cm-1": 808, "symmetry": "Ag", "relative_intensity": null, "raman_active": true, "kinetic_energy": "O 96%", "motion": "stretches Nb–O"}]}, "ground_state": {"method": "r²SCAN", "program": "dft", "energy_above_hull_meV_per_atom": 29, "magnetic_order": "none"}, "notes_on_the_results": {"notes": ["The second strongest line, at 639 cm⁻¹, is 96% as strong as the strongest, so a small error could make them change places.", "The Born charges, as means over directions and each element's atoms, are 4.35 for Sc, 5.89 for Nb and −2.56 for O. A line's dipole needn't follow from the mean Born charges, since their principal values run from −4.20 to −1.51 for O.", "The remaining notes are on the crystal's structure and ground state.", "The crystal lies 29 meV per atom above another structure of this formula, one from the Materials Project in space group P2/c."]}, "run_times": {"this_property": ["r²SCAN DFPT Γ-point phonons, permittivity and Born charges with their ground state (12 atoms, 75 k-points, further k-points of its own for the field's response): 16 s on 16 vCPUs (AMD EPYC)."]}}